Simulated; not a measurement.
{"material": "amorphous SiO₂/largely crystalline HfO₂ with an oxide layer of 75% Rb and 25% Ta", "family": "dipole layers between amorphous silica and largely crystalline hafnia", "design": {"dopant": "Ta", "codopant": "Rb", "share": 75}, "added_cations_1e14_per_cm2": {"Rb": 5.44, "Ta": 1.81}, "method": "Learned potentials made this structure. NEP89 quenched the two films, and PET-MAD relaxed them, and then, with every mass set to 25 u, melted the middle of the stack at 5000 K, held it at 3200 K for 4.5 ps, cooled it to 1400 K in 9 ps and then to 100 K, and relaxed it. r²SCAN at 500 eV (PAW, Γ point, dipole correction) then relaxed it for up to 12 steps, towards 0.12 eV/Å. Atoms tagged 0 stayed where the potentials put them, and those tagged 2 moved as one body. The undoped stacks' and crystalline oxides' values were calculated beforehand in the DFT code, with the same PAW files. A threshold shift is the vacuum step of a blank, which is the same stack with a layer of HfO₂, less this stack's.", "check_against_measurements": "This method missed its check: for six elements, differences between mean shifts were 0.32 V off, where 0.25 was allowed and predicting no change gives 0.44. That supports a large change's direction, and not its size. The other quantities are unchecked. No measured shift was compared for Rb.", "limits": "There is no silicon channel, gate metal or fixed charge, and the layer was put at the interface by hand. The potentials have no explicit long-range electrostatics. PET-MAD's energies favour large dipoles more than r²SCAN's do, so it probably exaggerates differences between layers. The slab's free faces can set its gap. The melt's height is fixed by an assumed volume for each oxide, which the added thickness mostly repeats.", "note": "This is one small glass. Its step scatters from glass to glass by 0.6 to 1.2 V, depending on the layer, so only the mean of many is a prediction. A state's shares are as the DFT code divides it among the atoms, and another division would give other shares.", "zero_of_the_shifts": "The blank only adds HfO₂ to HfO₂, which should shift nothing, yet its vacuum step lies 0.26 ± 0.05 V from that of the stack with no layer, for an unknown cause. So the zero of these shifts is unsure by about that much, and those from the blank were mostly more negative than the measured ones.", "threshold_shift_of_all_cells_V": {"mean": -1.514, "standard_error": 0.102, "cells": 122, "mean_from_the_stack_with_no_layer": -1.242}, "r2SCAN": {"vacuum_step_hafnia_less_silica_eV": 0.943, "slab_gap_eV": 2.93, "highest_filled_state_shares": {"O": 0.9, "Si": 0.0, "Hf": 0.06, "Rb": 0.03, "Ta": 0.0}, "lowest_empty_state_shares": {"O": 0.7, "Si": 0.27, "Hf": 0.0, "Rb": 0.03, "Ta": 0.0}, "threshold_shift_V": -2.282, "largest_force_left_eV_per_angstrom": 0.059, "dopants": {"Rb": {"effective_coordination_number": 4.7, "oxygen_bond_angstrom": 2.834, "share_of_its_oxygens_on_Si": 0.62, "share_of_its_oxygens_on_Hf": 0.31}, "Ta": {"effective_coordination_number": 4.33, "oxygen_bond_angstrom": 1.908, "share_of_its_oxygens_on_Si": 0.44, "share_of_its_oxygens_on_Hf": 0.22}}, "Si_O_Si_bridges": 45, "oxygens_on_one_Si": 6, "O_O_bonds": 0}, "structure_from_the_learned_potentials": {"cell_angstrom": [10.5, 10.5, 30.0], "elements": "O Si O O O O Si O O O Si O O O Si O O Si O Si O Si O O O Si O Si Si O Si Si O O O O Si O O O O O Si O O O O O Si Si Si Si O O O O O O O O Si O O Si Si Si O O Si O Si O Hf O O O Hf Hf Hf O O O Hf Hf O O O Hf Hf O O Hf O O O O Hf O O Hf Hf Hf O O O O O O Hf O Hf O O O O O Hf O Hf Hf O Hf O Hf O O O O O O Hf O Hf O O O O O Hf Hf O O O O O Rb Ta Rb O O Ta O Rb Rb O O O O Rb Rb", "tags": "1010111101100101101110101000101111011100001000010010101001000001011011002222222111221221121211111221122211222111212121212121212122112212121112111111111111111111", "positions_angstrom": [[6.272, 5.705, 12.433], [9.276, 6.598, 9.02], [1.57, 9.782, 10.682], [2.996, 5.014, 5.302], [6.475, 9.93, 10.609], [6.677, 6.838, 14.865], [0.839, 5.799, 13.98], [9.037, 4.48, 12.468], [1.563, 6.036, 7.033], [8.923, 6.244, 10.517], [0.105, 0.012, 10.843], [9.256, 2.443, 7.587], [2.486, 1.594, 9.027], [5.432, 0.533, 12.821], [8.118, 1.306, 7.476], [9.256, 10.179, 9.962], [1.64, 4.368, 13.613], [5.619, 5.34, 8.574], [3.661, 1.135, 11.097], [3.165, 10.177, 10.611], [8.072, 0.978, 11.819], [3.418, 9.474, 7.557], [3.472, 2.507, 13.202], [8.483, 7.932, 8.501], [5.519, 3.065, 11.699], [4.455, 5.193, 6.005], [5.246, 6.572, 5.643], [1.819, 4.564, 6.37], [5.596, 9.616, 11.964], [4.248, 5.209, 7.663], [4.611, 1.813, 12.242], [1.43, 2.569, 9.875], [10.056, 5.206, 14.839], [9.404, 2.515, 15.979], [0.328, 7.123, 8.966], [8.977, 1.36, 18.616], [9.14, 0.702, 13.09], [2.09, 3.47, 11.057], [0.644, 3.569, 8.874], [4.739, 2.2, 7.72], [10.146, 8.079, 6.592], [4.772, 8.794, 6.981], [9.276, 5.996, 12.084], [6.522, 4.073, 8.054], [7.016, 1.912, 6.442], [3.622, 9.763, 9.159], [6.17, 6.789, 8.101], [6.148, 8.398, 12.813], [5.922, 2.996, 6.963], [5.887, 7.631, 6.728], [7.774, 0.394, 10.297], [8.675, 8.676, 7.076], [4.035, 9.181, 11.588], [8.685, 10.321, 7.124], [0.38, 1.572, 10.556], [0.257, 4.085, 6.267], [2.465, 3.141, 6.891], [8.398, 7.103, 12.879], [2.119, 8.528, 7.41], [7.323, 1.287, 8.891], [10.026, 3.853, 7.72], [3.101, 0.407, 6.824], [5.366, 3.873, 5.703], [5.31, 4.699, 11.675], [0.922, 7.451, 7.472], [6.83, 6.974, 13.332], [5.274, 5.226, 10.126], [9.201, 5.213, 8.121], [2.677, 3.794, 12.553], [3.805, 4.941, 12.269], [3.167, 1.871, 7.571], [7.318, 8.254, 6.238], [9.598, 2.58, 23.168], [8.243, 9.584, 24.628], [2.992, 6.08, 24.638], [8.242, 6.079, 24.63], [9.61, 6.079, 23.161], [6.941, 4.327, 24.267], [9.61, 9.581, 23.159], [1.516, 6.064, 20.849], [3.939, 0.828, 19.092], [6.822, 9.631, 20.914], [1.696, 7.829, 24.268], [6.947, 7.83, 24.259], [1.255, 7.706, 18.92], [8.184, 0.844, 22.678], [5.793, 2.582, 24.696], [0.038, 2.672, 19.36], [7.897, 7.865, 20.489], [2.934, 4.322, 22.687], [3.93, 4.141, 19.039], [1.688, 0.832, 24.275], [10.174, 9.9, 17.114], [4.029, 6.066, 20.956], [4.046, 2.571, 21.094], [1.204, 4.368, 18.933], [0.137, 9.426, 19.11], [0.54, 2.58, 24.698], [5.463, 4.327, 22.883], [5.275, 2.578, 19.523], [2.668, 4.337, 20.548], [4.358, 6.08, 23.166], [0.214, 4.327, 22.885], [5.802, 6.085, 24.688], [8.838, 0.116, 14.545], [9.348, 2.536, 20.983], [2.947, 7.832, 22.684], [5.462, 0.834, 22.883], [4.346, 2.581, 23.175], [4.002, 8.011, 19.078], [2.558, 0.824, 20.54], [6.848, 6.133, 20.689], [5.804, 9.578, 24.689], [7.382, 3.432, 14.371], [5.473, 7.832, 22.872], [1.022, 0.87, 19.062], [6.941, 0.833, 24.267], [6.797, 2.585, 20.925], [4.358, 9.582, 23.167], [5.313, 9.639, 19.541], [2.984, 2.583, 24.656], [2.677, 7.8, 20.54], [8.185, 4.321, 22.679], [7.842, 4.369, 20.555], [0.551, 6.083, 24.692], [9.262, 7.692, 18.974], [2.992, 9.583, 24.64], [1.527, 2.621, 20.788], [0.214, 0.834, 22.884], [2.933, 0.844, 22.689], [5.271, 6.16, 19.152], [9.344, 9.708, 20.717], [1.689, 4.327, 24.274], [8.234, 2.582, 24.647], [1.562, 9.523, 20.666], [0.225, 7.831, 22.875], [5.065, 6.081, 17.311], [8.198, 7.832, 22.674], [7.921, 0.891, 20.486], [0.048, 6.057, 19.467], [9.221, 4.412, 19.057], [0.55, 9.577, 24.691], [6.42, 4.239, 19.08], [9.336, 6.093, 21.065], [9.936, 2.09, 13.282], [1.559, 9.538, 14.406], [8.888, 0.743, 16.646], [2.548, 6.795, 10.605], [6.481, 7.997, 18.998], [0.336, 6.356, 12.477], [9.13, 3.529, 14.249], [1.68, 6.879, 14.734], [5.164, 8.494, 16.178], [7.372, 4.919, 16.678], [4.057, 9.607, 21.099], [10.241, 10.18, 12.381], [6.399, 0.866, 19.127], [7.267, 0.052, 16.721], [2.853, 4.896, 16.527], [9.068, 7.812, 15.742]]}, "structure_after_r2SCAN": {"cell_angstrom": [10.5, 10.5, 30.0], "elements": "O Si O O O O Si O O O Si O O O Si O O Si O Si O Si O O O Si O Si Si O Si Si O O O O Si O O O O O Si O O O O O Si Si Si Si O O O O O O O O Si O O Si Si Si O O Si O Si O Hf O O O Hf Hf Hf O O O Hf Hf O O O Hf Hf O O Hf O O O O Hf O O Hf Hf Hf O O O O O O Hf O Hf O O O O O Hf O Hf Hf O Hf O Hf O O O O O O Hf O Hf O O O O O Hf Hf O O O O O Rb Ta Rb O O Ta O Rb Rb O O O O Rb Rb", "tags": "1010111101100101101110101000101111011100001000010010101001000001011011002222222111221221121211111221122211222111212121212121212122112212121112111111111111111111", "positions_angstrom": [[6.195, 5.808, 12.381], [9.276, 6.598, 9.02], [1.542, 9.826, 10.723], [2.996, 5.014, 5.302], [6.501, 9.949, 10.656], [6.553, 6.788, 14.868], [0.678, 5.913, 13.873], [8.836, 4.525, 12.399], [1.563, 6.036, 7.033], [8.787, 6.283, 10.475], [0.083, 0.065, 10.936], [9.256, 2.443, 7.587], [2.486, 1.594, 9.027], [5.396, 0.605, 12.809], [8.118, 1.306, 7.476], [9.252, 10.203, 10.022], [1.588, 4.519, 13.566], [5.619, 5.34, 8.574], [3.61, 1.17, 11.107], [3.143, 10.205, 10.615], [8.045, 1.157, 11.748], [3.418, 9.474, 7.557], [3.412, 2.582, 13.199], [8.483, 7.932, 8.501], [5.447, 3.113, 11.663], [4.455, 5.193, 6.005], [5.246, 6.572, 5.643], [1.819, 4.564, 6.37], [5.574, 9.674, 11.994], [4.248, 5.209, 7.663], [4.553, 1.873, 12.25], [1.436, 2.586, 9.89], [9.907, 5.28, 14.723], [8.897, 2.772, 16.027], [0.328, 7.123, 8.966], [7.933, 1.576, 18.469], [9.002, 0.86, 13.092], [2.08, 3.528, 11.042], [0.644, 3.569, 8.874], [4.739, 2.2, 7.72], [10.146, 8.079, 6.592], [4.772, 8.794, 6.981], [9.123, 6.034, 12.041], [6.522, 4.073, 8.054], [7.016, 1.912, 6.442], [3.622, 9.763, 9.159], [6.17, 6.789, 8.101], [6.088, 8.478, 12.897], [5.922, 2.996, 6.963], [5.887, 7.631, 6.728], [7.77, 0.433, 10.309], [8.675, 8.676, 7.076], [4.04, 9.22, 11.568], [8.685, 10.321, 7.124], [0.382, 1.611, 10.589], [0.257, 4.085, 6.267], [2.465, 3.141, 6.891], [8.308, 7.161, 12.876], [2.119, 8.528, 7.41], [7.323, 1.287, 8.891], [10.026, 3.853, 7.72], [3.101, 0.407, 6.824], [5.366, 3.873, 5.703], [5.267, 4.746, 11.666], [0.922, 7.451, 7.472], [6.746, 7.024, 13.346], [5.241, 5.242, 10.107], [9.201, 5.213, 8.121], [2.631, 3.876, 12.552], [3.77, 5.005, 12.258], [3.167, 1.871, 7.571], [7.318, 8.254, 6.238], [8.402, 2.939, 23.021], [7.047, 9.943, 24.482], [1.796, 6.439, 24.491], [7.046, 6.438, 24.483], [8.414, 6.438, 23.014], [5.745, 4.686, 24.12], [8.414, 9.94, 23.012], [0.352, 6.423, 20.744], [2.81, 1.19, 18.933], [5.64, 9.983, 20.766], [0.5, 8.188, 24.121], [5.751, 8.189, 24.112], [0.125, 8.051, 18.772], [6.988, 1.203, 22.531], [4.597, 2.941, 24.549], [-1.077, 3.015, 19.202], [6.724, 8.21, 20.355], [1.738, 4.681, 22.54], [2.853, 4.536, 18.948], [0.492, 1.191, 24.128], [9.146, 10.059, 17.043], [2.868, 6.434, 20.8], [2.861, 2.912, 20.936], [0.102, 4.734, 18.797], [-1.006, 9.776, 19.08], [-0.656, 2.939, 24.551], [4.267, 4.686, 22.736], [4.154, 2.908, 19.412], [1.524, 4.701, 20.423], [3.162, 6.439, 23.019], [-0.982, 4.686, 22.738], [4.606, 6.444, 24.541], [8.446, 0.33, 14.481], [8.175, 2.884, 20.795], [1.75, 8.191, 22.537], [4.266, 1.193, 22.736], [3.15, 2.94, 23.028], [2.878, 8.332, 18.905], [1.422, 1.181, 20.399], [5.68, 6.468, 20.475], [4.607, 9.937, 24.542], [7.092, 3.481, 14.115], [4.277, 8.19, 22.725], [-0.06, 1.206, 18.903], [5.745, 1.192, 24.12], [5.63, 2.91, 20.797], [3.161, 9.941, 23.02], [4.164, 9.982, 19.383], [1.788, 2.942, 24.509], [1.551, 8.141, 20.391], [6.989, 4.68, 22.532], [6.713, 4.702, 20.39], [-0.645, 6.442, 24.545], [8.143, 8.055, 18.903], [1.796, 9.942, 24.493], [0.36, 2.977, 20.634], [-0.982, 1.193, 22.737], [1.737, 1.203, 22.542], [4.158, 6.481, 18.957], [8.168, 10.062, 20.643], [0.493, 4.686, 24.127], [7.038, 2.941, 24.5], [0.41, 9.868, 20.557], [-0.971, 8.19, 22.728], [4.084, 6.353, 17.097], [7.002, 8.191, 22.527], [6.768, 1.222, 20.35], [-1.088, 6.401, 19.372], [8.111, 4.755, 18.897], [-0.646, 9.936, 24.544], [5.331, 4.524, 18.902], [8.143, 6.417, 20.92], [9.799, 2.237, 13.384], [0.967, 9.705, 15.351], [8.066, 1.032, 16.499], [2.453, 6.938, 10.807], [5.368, 8.381, 18.814], [0.2, 6.355, 12.34], [8.839, 3.655, 14.222], [1.385, 7.077, 14.63], [4.888, 8.619, 15.943], [5.899, 4.525, 16.286], [2.885, 9.957, 20.925], [10.171, 10.339, 12.482], [5.293, 1.203, 18.928], [6.358, 0.667, 16.281], [1.856, 4.92, 16.548], [8.796, 7.55, 16.029]]}, "run_times": ["melt and quench of 2 cells with the learned potential PET-MAD, 64 runs (160 atoms): 2,483 to 6,581 s each on 4 vCPUs (AMD EPYC, Intel Xeon).", "r²SCAN relaxation, 122 runs (160 atoms): 119 to 1,539 s each on 16 vCPUs (AMD EPYC, Intel Xeon).", "HSE06 single point, 3 runs (160 atoms): 380 to 467 s each on 16 vCPUs (AMD EPYC)."]}